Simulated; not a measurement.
{"formula": "SnSbSe3", "space_group": "P2_1/m", "property": "surface energy and work function", "of": {"face": "(1 0 -1)", "termination": "Se, with Sn at 0.24 Å beneath it as cut"}, "method": {"name": "r²SCAN+rVV10 on a slab", "program": "dft", "known_error": "In our r²SCAN tests, work functions were 0.2 eV too low on average and up to 0.7 (37 faces of 16 crystals), and five elements' mean surface energies within 21% of measurement; compounds' are untested."}, "notes": ["The surface stress is rough: in our test on one face of a metal, it went from 0.8 to 1.9 N/m with the mesh and the thickness.", "Layers, chains or molecules can stay where the learned potential left them, with forces under the limit, so the outer atoms' moves are unsure.", "The cut breaks 12.7 Sn–Se (2.80 to 2.93 Å) bonds per nm², for the two new faces together.", "The slab is bare and stoichiometric. A learned potential (PET-OMat) chose its cut and starting positions, from which r²SCAN+rVV10 relaxed it, with its middle held. A reconstruction may have been missed, and no other thickness was tried.", "The values leave out spin–orbit coupling."], "caution": "The crystal's structure or ground state is in some doubt; see the notes after the results.", "structure": {"cell": {"a": 6.93, "b": 3.993, "c": 9.661, "beta": 90.39}, "sites": [["Sn", "2e", 0.0813, 0.25, 0.1878], ["Sb", "2e", 0.4135, 0.25, 0.8027], ["Se", "2e", 0.0792, 0.25, 0.6496], ["Se", "2e", 0.4161, 0.25, 0.3517], ["Se", "2e", 0.7504, 0.25, 0.9983]], "relaxed_in": "r²SCAN+rVV10", "starting_structure": "a calculated one from the Alexandria database", "slab": {"atoms": 30, "thickness_A": 16.9, "surface_cell": {"a": 3.99, "b": 11.85, "gamma": 90.0}}}, "values": {"surface_energy_J_per_m2": 0.31, "work_function_eV": 5.07, "tensile_surface_stress_averaged_over_directions_N_per_m": 1.0, "outer_atoms_move_out_from_slab_middle_A": {"Se": 0.01}}, "ground_state": {"method": "r²SCAN+rVV10", "program": "dft", "energy_above_hull_meV_per_atom": 45, "magnetic_order": "none"}, "notes_on_the_results": {"notes": ["Another cut of this face gives 0.37 J/m².", "The remaining notes are on the crystal's structure and ground state.", "Learned potentials relaxed some other structures of this formula and put them higher, and DFT didn't calculate them, so one may still be lower."]}, "run_times": {"this_property": ["The learned potential PET-OMat, first guess at the structure, which DFT may not use (10 atoms): 9 s on 4 vCPUs (AMD EPYC).", "The learned potential PET-OMat, screening and relaxations of candidate slabs, 3 runs (at most 112 atoms): from 41 s (1 face) to 2.5 min (14 faces) on 16 vCPUs (AMD EPYC), summing to 4.3 min.", "r²SCAN+rVV10 relaxation in a fixed cell, 5 runs (cell with vacuum): from 29 s (20 atoms, 60 k-points, 4 steps) to 4.1 min (30 atoms, 40 k-points, 10 steps) on 16 vCPUs, summing to 12 min.", "r²SCAN+rVV10 single point, 8 runs: from 33 s (10 atoms, 840 k-points) to 2.2 min (30 atoms, 70 k-points, cell with vacuum) on 16 vCPUs (Intel Xeon), summing to 11 min.", "Together these used 7.3 vCPU-hours.", "These runs were for 5 cuts of its faces together."]}}